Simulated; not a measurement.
{"formula": "CsNbBr3Cl3", "space_group": "R3m", "property": "effective masses", "method": {"name": "r²SCAN+rVV10 without spin–orbit coupling or phonons, as the bare bands' conductivity masses, averaged over each edge's carriers at 300 K", "program": "The DFT code and BoltzTraP2 26.3.1", "known_error": "In our tests against HSE06 with spin–orbit coupling, r²SCAN's mean masses were 8% off for the electrons of 12 semiconductors and 13% off for the holes of nine, which were mostly too light."}, "notes": ["A carrier's mass is the harmonic mean over directions.", "The distance to the next band is the least at one k-point, among the states within 0.1 eV of the edge.", "Coordinates of k are in the reciprocal axes of the conventional cell.", "The remaining notes are on the crystal's structure and ground state.", "The gap of a halide in r²SCAN+rVV10 is typically 25 to 35% too narrow, by our tests."], "structure": {"cell": {"a": 7.293, "c": 18.195}, "sites": [["Cs", "3a", 0, 0, 0], ["Nb", "3a", 0, 0, 0.2491], ["Br", "9b", 0.1706, 0.8294, 0.8348], ["Cl", "9b", 0.1534, 0.8466, 0.3239]], "relaxed_in": "r²SCAN+rVV10", "starting_structure": "a calculated one, made by putting other elements into a structure from the Materials Project or the Crystallography Open Database and relaxing it with the learned potential PET-OMat"}, "values": {"electron_mass_mₑ": 2.1, "electron_masses_by_direction_mₑ": {"in the ab plane": 2.0, "along c": 2.2}, "electron_density_of_states_mass_mₑ": 5.8, "effective_density_of_conduction_states_at_300_K_per_cm3": 3.5e+20, "conduction_bottom_at": "zone-boundary point k = (0, 0.5, 1)", "distance_to_the_next_conduction_band_eV": 0.01, "hole_mass_mₑ": 2.0, "hole_masses_by_direction_mₑ": {"in the ab plane": 1.6, "along c": 5.2}, "hole_density_of_states_mass_mₑ": 2.4, "effective_density_of_valence_states_at_300_K_per_cm3": 9.3e+19, "valence_top_at": "Γ", "distance_to_the_next_valence_band_eV": 0.08}, "ground_state": {"method": "r²SCAN+rVV10", "program": "dft", "energy_above_hull_meV_per_atom": 37, "magnetic_order": "none"}, "run_times": {"this_property": ["r²SCAN+rVV10 single point with band energies (8 atoms, 50 k-points, bands at 32 k-points): 13 s on 4 vCPUs (AMD EPYC).", "r²SCAN+rVV10 single point with band energies, 4 runs (8 atoms, 50 k-points): from 14 s (bands at 189 k-points) to 21 s (bands at 257 k-points) on 16 vCPUs (AMD EPYC), summing to 69 s.", "BoltzTraP2, band interpolation and Boltzmann transport (8 atoms, 6 bands, 446 irreducible k-points): 7 s on 4 vCPUs (AMD EPYC).", "Together these used 20 vCPU-minutes."]}}